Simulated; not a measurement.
{"formula": "BaSr3Zn3", "space_group": "R-3m", "property": "orbital make-up of the electronic states", "method": {"name": "r²SCAN, with Löwdin's projections of the states", "program": "our DFT code", "known_error": "In our tests on 61 crystals, our DFT code and VASP agreed within 0.05 eV on a centre and 1 point on a share nine times in ten, but another choice of orbitals often changes a share by 10 to 60% of itself, and typically moves a centre by 0.1 eV, or by 0.3 for an early metal's d and 0.7 for a metal's p."}, "notes": ["Our DFT code projects the states on free atoms' orbitals, made orthogonal by Löwdin's method, and our own script averages over energy, so counts and shares are approximate.", "A shell's centre is the mean energy of the middle 80% of its filled states, over all its element's atoms, and its marks are the means around their 10% and 90% points. Its count includes its share of the bonds, so a formally empty shell has one too.", "In our tests against measurement (in arXiv:1505.05245 and arXiv:2007.11150), r²SCAN put the d states of Zn and Cd 1.6 to 3.2 eV too high.", "Energies are from the Fermi level, and states are counted down to −17 eV. A shell may have gaps between its marks, so its centre is a mean and needn't be a level. Weight in a distant band can pull a mark far out, and the centre too.", "Densities of states are of both spins, and are converged to about 5%, except beside narrow peaks and in dips. Those at the Fermi level are averaged over about 0.1 eV, so beside a steep edge they take in its tail.", "The rest of the states lies in shells that aren't named, such as most elements' outer s, or in no orbital, as between the atoms. Most metals' empty p shells aren't projected on, so their neighbours' counts and shares take in part of that weight.", "The empty d shells of Ba and Sr are projected on for the shares, and not for the counts.", "The d shells of Ba and Sr are wide enough to take in part of the neighbours' states, so their weight at the Fermi level can be too high.", "These states are calculated without spin–orbit coupling, which would split Ba 5p.", "The remaining notes are on the crystal's structure and ground state.", "r²SCAN can give a metal moments that are too large, or that the real one lacks, and can choose the wrong order."], "caution": "The crystal's structure or ground state is in some doubt; see the notes after the results.", "structure": {"cell": {"a": 8.956, "c": 24.434}, "sites": [["Ba", "6c", 0, 0, 0.102], ["Sr", "18h", 0.1654, 0.8346, 0.4159], ["Zn", "18h", 0.1722, 0.8278, 0.6669]], "relaxed_in": "r²SCAN", "starting_structure": "a calculated one from the Alexandria database"}, "values": {"filled_shells": {"Ba 5p": {"electrons_per_atom": 6.0, "centre_eV": -14.46, "lower_mark_eV": -14.5, "upper_mark_eV": -14.4}, "Zn 3d": {"electrons_per_atom": 10.0, "centre_eV": -7.43, "lower_mark_eV": -7.8, "upper_mark_eV": -7.1}}, "states_at_the_fermi_level_per_eV_per_atom": 0.86, "mean_states_per_eV_per_atom_in_ranges_from_the_fermi_level": {"−1.5 to 0 eV": 0.64, "−0.3 to 0 eV": 0.71, "0 to 0.3 eV": 1.16, "0 to 1.5 eV": 1.07}, "shares_at_the_fermi_level_percent": {"Sr 4d": 36, "Ba 5d": 27, "the rest": 37}, "states_at_the_fermi_level_per_eV_per_atom_of_its_element": {"Ba 5d": 1.62, "Sr 4d": 0.72, "Zn 3d": 0.007}}, "ground_state": {"method": "r²SCAN", "program": "our DFT code", "energy_above_hull_meV_per_atom": 66, "magnetic_order": "ferromagnetic", "kind_of_order_is_decided_in_this_method": false}, "notes_on_the_results": {"notes": ["Within 1.5 eV of the Fermi level the density of states, per eV and atom and averaged over about 0.1 eV, is highest (1.57) at +1.00 eV. Within 1.5 eV of the Fermi level it is lowest (0.46) at the lower end of that range.", "The remaining notes are on the crystal's structure and ground state.", "The magnetic order is undecided, since no order with opposed spins was tried."]}, "run_times": {"this_property": ["Our DFT code, r²SCAN single point with density of states, 4 runs (14 atoms, 9×9×9 k-mesh for the density of states, spin-polarised): from 2.0 min (5×5×5 k-mesh) to 12 min (8×8×8 k-mesh) on 16 vCPUs, summing to 25 min.", "Of these, the runs added for the analysis of the shells (methods run: r²SCAN) used 77 vCPU-minutes.", "Of these, the runs added for the analysis of the Fermi level (methods run: r²SCAN) used 5.3 vCPU-hours.", "A calculation may also rest on runs that weren't added for it."]}}